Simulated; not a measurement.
{"material": "YAg on ZnO(000-1)", "family": "contacts to zinc oxide and gallium oxide", "design": {"semiconductor": "ZnO", "face": "(000-1)", "contact": "YAg"}, "name": "YAg on ZnO(000-1)", "semiconductor": "ZnO", "semiconductor_face": "(000-1)", "contact": "YAg", "contact_structure": "relaxed from COD 1509564", "contact_space_group": "Pm-3m", "spin": "none, so any magnetic order is left out", "terminating_element": null, "segregated_element": null, "method": "Periodic cells of alternating semiconductor and contact, each with two interfaces and its own orientation of the contact, which takes the strain. The learned potential PET-MAD chose each cell's endings and arrangement. Our DFT code then relaxed all but the semiconductor's middle in r²SCAN (PAW, 480 eV). A barrier joins r²SCAN's Fermi level to the bulk's HSE06 band edges through the electrostatic potential in that middle, with spin–orbit coupling in the valence edge. It is the named face's, and the interface energy is the mean of that face's and the opposite one's. The interface energy is against the bulk semiconductor and the strained contact, whose strain energy is the learned potential's, at the chemical potentials given, which are in the middle of any range that is left free, and against the pure element for any added atoms. That with no reservoir has each cell at the potentials that favour it least, of those that the two crystals allow. A relaxation has settled once its forces are under 0.12 eV/Å and the next step promises under 0.03 eV, or once they are under 0.35 eV/Å and two steps have gained under 0.03 eV.", "check_against_measurements": {"summary": "This method failed its comparison with measurements on such contacts. Against published electron barriers of 28 contacts on ZnO and β-Ga₂O₃, it was 0.57 eV off (root mean square), and 0.28 eV too low on average. The difference between two contacts was 0.75 eV off, which is worse than the 0.25 eV of predicting none, as it makes barriers vary with the metal far more than measured ones do. Compounds and interface energies are unchecked. That comparison came before the search was made to favour stoichiometric faces, and a rerun of most of its cases was still worse than predicting none. The calculated gaps of ZnO and β-Ga₂O₃ are only 2.50 and 4.19 eV, against a measured 3.35 (as quoted in Allen's thesis, University of Canterbury, 2008) and 4.88 (as quoted by Mock et al., Physical Review B 96, 245205, 2017), so hole barriers are probably too low. So these values are this method's, and aren't known to be a real contact's.", "properties": {}}, "notes": ["on this polar face the barrier is rough, as the potential's slope in the semiconductor's middle is followed in a straight line to the face", "every interface is clean and at 0 K; the search lets the outer 3 to 4 Å of each crystal mix, which for a reactive metal can take up most or all of the contact, as that may be only 11 Å thick", "the search is short and can miss the lowest arrangement, and the barriers have no image lowering or band bending", "the k-mesh is shifted to leave out the zone's centre, so states at a band's very edge aren't sampled; a negative barrier means that the Fermi level lies in the band, and its size is rough", "VASP supplied the band edges' small steps from the k-mesh to the true extrema, and the spin–orbit shift", "in choosing the cells, any more or less O than a stoichiometric face has was priced at whichever end of the semiconductor's range of chemical potentials favours it least", "the search could add or remove outer atoms, so the element that meets the contact needn't be the one that usually ends this face"], "caution": "Some of these results are doubtful; see the notes after them.", "electron_barrier_eV": -0.67, "hole_barrier_eV": 3.17, "hse06_band_gap_eV": 2.5, "interface_energy_J_per_m2": -5.06, "interface_energy_with_no_reservoir_J_per_m2": -3.28, "values_are": "means over the cells", "cells_without_a_result": 0, "barrier_standard_error_eV": 0.27, "barrier_standard_error_is": "from the 0.27 eV by which such a contact's cells usually scatter", "chemical_potentials_against_the_elements_eV": {"Zn": -1.64, "O": -1.64, "Y": -0.34, "Ag": -0.34}, "cells": [{"contact_face": "(111)", "contact_strains_percent": [-3.5, -3.5], "area_angstrom2": 63.6, "formula": "Ag18O71Y21Zn63", "electron_barrier_eV": -0.67, "hole_barrier_eV": 3.17, "interface_energy_J_per_m2": -5.06, "rough_electron_barrier_at_the_opposite_face_eV": 0.19, "depth_of_the_deepest_atom_whose_bonding_differs_from_the_bulks_angstrom": 5.4, "k_mesh": [4, 4, 1], "largest_force_eV_per_angstrom": 0.095, "relaxation_settled": true, "thickest_mixed_layer_angstrom": 4.7, "contact_atoms": 39, "contact_atoms_over_3.6_angstrom_from_the_semiconductors": 13, "structure_from_the_learned_potential": {"lattice_angstrom": [[6.478, 5.61, 0.0], [-8.097, 2.805, 0.0], [-3.907, 0.965, 40.206]], "species": ["Ag", "Ag", "Ag", "Zn", "Ag", "Ag", "Ag", "Y", "Y", "Y", "Y", "O", "O", "O", "O", "O", "O", "O", "O", "Y", "Y", "Y", "Y", "O", "O", "O", "O", "O", "O", "Zn", "Zn", "Zn", "Zn", "Zn", "Zn", "Zn", "O", "O", "O", "O", "O", "O", "O", "Zn", "Zn", "Zn", "Zn", "Zn", "Zn", "Zn", "Zn", "Zn", "Zn", "Zn", "Zn", "Zn", "O", "O", "O", "O", "O", "O", "O", "Zn", "Zn", "Zn", "Zn", "Zn", "Zn", "Zn", "O", "O", "O", "O", "O", "O", "O", "Zn", "Zn", "Zn", "Zn", "Zn", "Zn", "Zn", "O", "O", "O", "O", "O", "O", "O", "Zn", "Zn", "Zn", "Zn", "Zn", "Zn", "Zn", "O", "O", "O", "O", "O", "O", "O", "Zn", "Zn", "Zn", "Zn", "Zn", "Zn", "Zn", "O", "O", "O", "O", "O", "O", "O", "Zn", "Zn", "Zn", "Zn", "Zn", "Zn", "Zn", "O", "O", "O", "O", "O", "O", "O", "Zn", "Zn", "Zn", "Zn", "Zn", "Zn", "O", "O", "O", "Y", "O", "O", "O", "O", "Y", "Y", "Y", "O", "Zn", "Y", "Ag", "Ag", "Ag", "Ag", "Ag", "Ag", "Y", "Y", "Ag", "Ag", "Ag", "Y", "Y", "Y", "Ag", "Ag", "Ag", "Y", "Y", "Y"], "cartesian_positions_angstrom": [[-0.585, 3.236, -18.255], [-5.504, 2.039, -18.22], [3.986, 4.227, -17.67], [1.265, 4.986, -17.528], [-0.091, 0.435, -17.953], [-3.334, 3.914, -17.893], [-3.023, 1.244, -16.728], [-1.229, 3.815, -15.228], [2.487, 4.463, -14.852], [5.867, 5.271, -15.044], [-4.94, 3.293, -15.196], [2.022, 6.739, -14.39], [-1.714, 5.912, -14.47], [-0.929, 1.767, -14.137], [0.538, 4.21, -13.926], [2.818, 2.412, -13.978], [-6.788, 2.834, -14.064], [-3.067, 3.552, -14.111], [4.236, 4.843, -13.634], [0.134, 6.394, -13.284], [-2.828, 1.572, -12.934], [0.885, 2.08, -12.937], [-3.242, 5.391, -12.857], [-1.468, 6.306, -11.66], [1.624, 6.323, -11.438], [0.066, 3.243, -11.062], [-6.473, 3.743, -11.086], [-1.845, 0.682, -11.053], [-3.2, 3.346, -11.368], [-4.898, 2.647, -10.584], [-1.727, 8.107, -10.808], [-1.668, 2.578, -10.331], [3.055, 5.093, -10.622], [-0.11, 5.172, -10.75], [1.808, 2.75, -10.153], [-3.358, 3.664, -8.036], [-4.96, 2.689, -8.526], [6.382, 5.236, -8.904], [0.044, 5.384, -8.911], [-1.674, 2.689, -8.328], [3.218, 5.595, -7.583], [1.599, 2.668, -7.858], [-3.245, 5.544, -7.605], [-6.766, 3.421, -7.842], [-1.39, 0.722, -7.805], [3.303, 3.757, -8.311], [-1.414, 6.356, -7.91], [1.374, 6.41, -7.81], [-0.069, 3.764, -7.8], [-4.899, 2.782, -5.297], [-3.203, 5.66, -5.558], [-1.576, 2.792, -5.357], [-0.048, 5.688, -5.746], [0.005, 0.055, -5.731], [1.632, 2.813, -5.616], [3.232, 5.576, -5.545], [-6.471, 3.79, -4.911], [3.232, 3.713, -4.968], [-3.234, 3.736, -5.024], [-1.628, 6.606, -4.904], [-1.644, 0.928, -4.909], [0.029, 3.773, -4.962], [1.62, 6.521, -4.912], [-6.478, 3.74, -2.929], [3.239, 3.74, -2.929], [-3.239, 3.74, -2.929], [-1.619, 6.545, -2.929], [-1.619, 0.935, -2.929], [0.0, 3.74, -2.929], [1.619, 6.545, -2.929], [-4.858, 2.805, -2.296], [-3.239, 5.61, -2.296], [-1.619, 2.805, -2.296], [0.0, 5.61, -2.296], [0.0, 0.0, -2.296], [1.619, 2.805, -2.296], [3.239, 5.61, -2.296], [-4.858, 2.805, -0.316], [-3.239, 5.61, -0.316], [-1.619, 2.805, -0.316], [0.0, 5.61, -0.316], [0.0, 0.0, -0.316], [1.619, 2.805, -0.316], [3.239, 5.61, -0.316], [-6.478, 3.74, 0.316], [3.239, 3.74, 0.316], [-3.239, 3.74, 0.316], [-1.619, 6.545, 0.316], [-1.619, 0.935, 0.316], [0.0, 3.74, 0.316], [1.619, 6.545, 0.316], [-6.478, 3.74, 2.296], [3.239, 3.74, 2.296], [-3.239, 3.74, 2.296], [-1.619, 6.545, 2.296], [-1.619, 0.935, 2.296], [0.0, 3.74, 2.296], [1.619, 6.545, 2.296], [-4.858, 2.805, 2.929], [-3.239, 5.61, 2.929], [-1.619, 2.805, 2.929], [0.0, 5.61, 2.929], [0.0, 0.0, 2.929], [1.619, 2.805, 2.929], [3.239, 5.61, 2.929], [-4.83, 2.802, 4.896], [-3.267, 5.591, 4.894], [-1.657, 2.813, 4.895], [0.002, 5.612, 4.892], [-0.011, -0.0, 4.893], [1.652, 2.816, 4.885], [3.245, 5.588, 4.888], [-6.467, 3.741, 5.494], [3.249, 3.748, 5.634], [-3.248, 3.752, 5.64], [-1.64, 6.53, 5.516], [-1.634, 0.941, 5.544], [0.001, 3.719, 5.477], [1.636, 6.538, 5.534], [0.026, 3.666, 7.406], [-6.469, 3.746, 7.425], [-1.702, 6.457, 7.45], [1.646, 6.516, 7.479], [-1.639, 0.951, 7.489], [3.292, 3.774, 7.605], [-3.275, 3.795, 7.628], [0.02, 5.53, 7.986], [6.463, 5.602, 8.014], [1.642, 2.79, 8.154], [-1.598, 2.814, 8.165], [-4.913, 2.762, 8.175], [3.26, 5.672, 8.328], [-3.252, 5.64, 8.41], [-1.165, 7.845, 9.786], [-0.273, 5.685, 9.9], [-1.538, 2.893, 10.074], [1.539, 2.783, 10.07], [-5.052, 2.706, 10.1], [3.343, 5.87, 10.254], [-3.347, 3.578, 10.594], [-6.706, 3.729, 10.761], [0.023, 3.938, 10.852], [-3.256, 5.771, 10.846], [2.914, 4.002, 10.979], [-1.815, 1.371, 11.334], [1.818, 6.698, 11.356], [-2.202, 7.164, 12.324], [1.373, 4.796, 12.401], [-0.044, 0.786, 12.477], [-3.383, 2.594, 12.592], [-3.483, 4.77, 12.883], [-5.364, 4.882, 13.752], [-2.287, 6.078, 14.156], [-6.184, 2.464, 14.732], [-1.502, 3.164, 15.014], [3.149, 4.276, 15.193], [0.433, 5.241, 15.244], [-1.107, 0.392, 15.438], [-3.972, 4.308, 15.986], [1.062, 2.33, 16.152], [-3.848, 1.365, 16.289], [-6.372, 2.568, 17.64], [2.567, 4.284, 18.0], [-1.796, 2.81, 17.902], [-0.219, 5.249, 18.26], [-4.319, 4.372, 18.825], [-1.226, -0.042, 18.477], [0.783, 2.284, 19.268], [-3.963, 1.303, 19.318], [-2.371, 6.046, 20.201], [-6.548, 2.291, 20.7], [2.654, 4.23, 21.092], [-1.71, 3.11, 21.071]]}, "structure_relaxed_in_r2scan": {"lattice_angstrom": [[6.478, 5.61, 0.0], [-8.097, 2.805, 0.0], [-3.831, 0.779, 40.251]], "species": ["Ag", "Ag", "Ag", "Zn", "Ag", "Ag", "Ag", "Y", "Y", "Y", "Y", "O", "O", "O", "O", "O", "O", "O", "O", "Y", "Y", "Y", "Y", "O", "O", "O", "O", "O", "O", "Zn", "Zn", "Zn", "Zn", "Zn", "Zn", "Zn", "O", "O", "O", "O", "O", "O", "O", "Zn", "Zn", "Zn", "Zn", "Zn", "Zn", "Zn", "Zn", "Zn", "Zn", "Zn", "Zn", "Zn", "O", "O", "O", "O", "O", "O", "O", "Zn", "Zn", "Zn", "Zn", "Zn", "Zn", "Zn", "O", "O", "O", "O", "O", "O", "O", "Zn", "Zn", "Zn", "Zn", "Zn", "Zn", "Zn", "O", "O", "O", "O", "O", "O", "O", "Zn", "Zn", "Zn", "Zn", "Zn", "Zn", "Zn", "O", "O", "O", "O", "O", "O", "O", "Zn", "Zn", "Zn", "Zn", "Zn", "Zn", "Zn", "O", "O", "O", "O", "O", "O", "O", "Zn", "Zn", "Zn", "Zn", "Zn", "Zn", "Zn", "O", "O", "O", "O", "O", "O", "O", "Zn", "Zn", "Zn", "Zn", "Zn", "Zn", "O", "O", "O", "Y", "O", "O", "O", "O", "Y", "Y", "Y", "O", "Zn", "Y", "Ag", "Ag", "Ag", "Ag", "Ag", "Ag", "Y", "Y", "Ag", "Ag", "Ag", "Y", "Y", "Y", "Ag", "Ag", "Ag", "Y", "Y", "Y"], "cartesian_positions_angstrom": [[-0.64, 3.464, -18.408], [-5.562, 2.184, -18.321], [3.847, 4.377, -17.938], [1.183, 5.212, -17.637], [-0.253, 0.68, -18.014], [-3.409, 4.148, -17.98], [-2.962, 1.393, -16.842], [-1.217, 3.881, -15.361], [2.522, 4.527, -15.022], [5.904, 5.334, -15.138], [-4.936, 3.368, -15.303], [2.046, 6.809, -14.562], [-1.695, 5.972, -14.58], [-0.91, 1.845, -14.276], [0.573, 4.288, -14.115], [2.844, 2.492, -14.108], [-6.763, 2.898, -14.172], [-3.054, 3.618, -14.281], [4.243, 4.935, -13.783], [0.169, 6.437, -13.411], [-2.817, 1.634, -13.068], [0.893, 2.204, -13.056], [-3.206, 5.448, -12.964], [-1.42, 6.411, -11.768], [1.669, 6.441, -11.656], [0.02, 3.436, -11.233], [-6.541, 3.87, -11.262], [-1.832, 0.777, -11.184], [-3.153, 3.462, -11.605], [-4.89, 2.812, -10.877], [-1.703, 8.214, -10.883], [-1.681, 2.709, -10.436], [3.111, 5.118, -10.82], [-0.016, 5.363, -10.77], [1.744, 2.922, -10.27], [-3.455, 3.459, -7.819], [-4.964, 2.795, -8.961], [6.389, 5.264, -8.968], [0.149, 5.576, -8.908], [-1.653, 2.739, -8.469], [3.284, 5.591, -7.652], [1.546, 2.719, -8.266], [-3.263, 5.485, -7.64], [-6.652, 3.472, -8.026], [-1.326, 0.802, -7.856], [3.275, 3.717, -8.191], [-1.502, 6.342, -8.044], [1.572, 6.66, -7.96], [-0.084, 3.897, -7.806], [-4.84, 2.696, -5.727], [-3.186, 5.614, -5.586], [-1.65, 2.773, -5.36], [-0.047, 5.566, -5.73], [0.047, 0.045, -5.759], [1.637, 2.726, -5.342], [3.199, 5.612, -5.593], [-6.41, 3.678, -4.886], [3.245, 3.718, -4.982], [-3.242, 3.754, -4.899], [-1.611, 6.59, -4.93], [-1.647, 0.898, -4.905], [0.012, 3.663, -4.89], [1.57, 6.458, -4.893], [-6.478, 3.74, -2.929], [3.239, 3.74, -2.929], [-3.239, 3.74, -2.929], [-1.619, 6.545, -2.929], [-1.619, 0.935, -2.929], [0.0, 3.74, -2.929], [1.619, 6.545, -2.929], [-4.858, 2.805, -2.296], [-3.239, 5.61, -2.296], [-1.619, 2.805, -2.296], [0.0, 5.61, -2.296], [0.0, 0.0, -2.296], [1.619, 2.805, -2.296], [3.239, 5.61, -2.296], [-4.858, 2.805, -0.316], [-3.239, 5.61, -0.316], [-1.619, 2.805, -0.316], [0.0, 5.61, -0.316], [0.0, 0.0, -0.316], [1.619, 2.805, -0.316], [3.239, 5.61, -0.316], [-6.478, 3.74, 0.316], [3.239, 3.74, 0.316], [-3.239, 3.74, 0.316], [-1.619, 6.545, 0.316], [-1.619, 0.935, 0.316], [0.0, 3.74, 0.316], [1.619, 6.545, 0.316], [-6.478, 3.74, 2.296], [3.239, 3.74, 2.296], [-3.239, 3.74, 2.296], [-1.619, 6.545, 2.296], [-1.619, 0.935, 2.296], [0.0, 3.74, 2.296], [1.619, 6.545, 2.296], [-4.858, 2.805, 2.929], [-3.239, 5.61, 2.929], [-1.619, 2.805, 2.929], [0.0, 5.61, 2.929], [0.0, 0.0, 2.929], [1.619, 2.805, 2.929], [3.239, 5.61, 2.929], [-4.828, 2.807, 4.899], [-3.262, 5.592, 4.899], [-1.659, 2.814, 4.897], [0.002, 5.613, 4.895], [-0.013, -0.001, 4.897], [1.654, 2.815, 4.887], [3.248, 5.59, 4.888], [-6.469, 3.739, 5.495], [3.251, 3.75, 5.63], [-3.247, 3.754, 5.649], [-1.638, 6.53, 5.526], [-1.634, 0.942, 5.547], [0.001, 3.718, 5.472], [1.638, 6.54, 5.527], [0.024, 3.674, 7.407], [-6.477, 3.748, 7.432], [-1.684, 6.464, 7.469], [1.656, 6.524, 7.475], [-1.651, 0.962, 7.501], [3.29, 3.784, 7.607], [-3.276, 3.797, 7.65], [0.035, 5.536, 7.984], [6.452, 5.61, 8.025], [1.642, 2.794, 8.141], [-1.593, 2.822, 8.174], [-4.918, 2.767, 8.172], [3.257, 5.672, 8.336], [-3.252, 5.652, 8.406], [-1.142, 7.849, 9.789], [-0.217, 5.693, 9.917], [-1.547, 2.895, 10.095], [1.514, 2.81, 10.057], [-5.057, 2.688, 10.112], [3.329, 5.868, 10.274], [-3.36, 3.562, 10.568], [-6.712, 3.749, 10.719], [0.014, 3.961, 10.829], [-3.294, 5.756, 10.84], [2.888, 3.988, 10.955], [-1.818, 1.371, 11.32], [1.804, 6.673, 11.339], [-2.225, 7.157, 12.248], [1.366, 4.775, 12.459], [-0.028, 0.779, 12.459], [-3.396, 2.593, 12.614], [-3.534, 4.769, 12.842], [-5.396, 4.919, 13.694], [-2.337, 6.091, 14.125], [-6.212, 2.494, 14.692], [-1.556, 3.245, 15.01], [3.152, 4.29, 15.184], [0.377, 5.317, 15.275], [-1.134, 0.439, 15.358], [-4.064, 4.292, 15.926], [1.035, 2.364, 16.045], [-3.861, 1.384, 16.266], [-6.372, 2.578, 17.585], [2.638, 4.286, 17.949], [-1.795, 2.873, 17.857], [-0.061, 5.22, 18.377], [-4.333, 4.376, 18.782], [-1.195, -0.013, 18.372], [0.8, 2.297, 19.168], [-3.968, 1.347, 19.27], [-2.355, 6.043, 20.13], [-6.588, 2.377, 20.639], [2.65, 4.303, 21.048], [-1.738, 3.022, 21.022]]}}], "notes_on_the_results": {"notes": ["in cell 1 one or more of the contact's atoms have at least four O neighbours, as in their oxide, which the mixed layer's thickness can miss; the barrier is that of this reacted interface", "in cell 1 the two interfaces together hold much more O than the semiconductor's formula gives, as the search could add and remove atoms; a real contact with less O to draw on could have another barrier", "at electron barriers under 0.37 eV the Fermi level is inside r²SCAN's own conduction band, whose electrons may hold the barrier up", "in its cell the two crystals have mixed, so the interface isn't abrupt: the barrier there is that of the mixed layer found, and not of the contact's own crystal and face, and the interface energy includes the heat of that reaction, as far as this thin cell and short search let it go", "the search could add or remove atoms at the chemical potentials given, as if from a reservoir, and the interface energy includes what that gained; had the two crystals been their only source, with pure elements left over, the same cells would give −3.28 J/m², or less if those elements reacted in turn"]}, "run_times": ["structure search with the learned potential PET-MAD (173 atoms): 745 s on 16 vCPUs (AMD EPYC).", "r²SCAN relaxation in our DFT code (173 atoms): 1,156 s on 16 vCPUs (Intel Xeon).", "r²SCAN single point in our DFT code (173 atoms): 2,507 s on 16 vCPUs (Intel Xeon)."]}